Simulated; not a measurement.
{"series": "Guests put into the same voids of amorphous Ta₅₀N₃₂O₁₈, in which only the guest changes", "guest": "Nb", "host": "amorphous Ta₅₀N₃₂O₁₈", "what": "One extra Nb atom, put in turn into each cell's roomiest void and the roomiest that lies 4.5 Å or more from that, and the lowest way that was found out of the place in which it comes to rest. That can be the site of a host atom, which it has pushed away. These are single hops, often uphill or with neighbours moving too, and not a path across the film.", "method": "Plane-wave PAW DFT in our DFT code, in neutral cells at the host's own lattice, with a Gaussian smearing of 0.1 eV and no vibrational terms. r²SCAN relaxed the atoms to about 0.025 eV/Å, and ran climbing-image elastic bands to 0.06, at the one k-point (¼, ¼, ¼) and without the program's default test that a top has only one unstable direction. Its energies are single points with a search for lower electronic states, on a shifted 2×2×2 mesh, with a smooth cutoff centred on 540 eV, and are extrapolated to no smearing. PBEsol and RPBE have the same structures, scaled to the host's volume in that functional, with no relaxation or search of their own, so a very low barrier can come out negative. They start from r²SCAN's state, or for a foreign guest from V to Ni afresh, with a moment on it.", "search": "The learned potential PET-MAD-S 1.6 let the guest fall, up to six times, to any lower state that it found within 2 Å or behind a barrier under 0.3 eV. It then pulled it in up to 16 directions until it rested in a well 2 Å or more away, and relaxed up to six of those paths. r²SCAN ran up to four of the lowest. From r²SCAN's start, another learned potential then made bands to up to 32 points around the guest, and r²SCAN ran up to three of the lowest. Where r²SCAN met a lower start, both searches proposed again from there, for up to six rounds in all. r²SCAN's lowest band from the last start that moves the guest 1.8 Å or more is given, with any that ends in a well preferred.", "definitions": "The solution energy is the cell's with the guest, less the host's and that of an atom of the guest's element. Where the host relaxed to a lower state once the guest was taken out, that state is the reference (host_settled_by_eV). The barrier is the path's top over its start, and the top over the element is the sum of those two. Any settling of the glass along the path counts in its top and end. An element's reference is its crystal, relaxed in each functional: body-centred cubic Nb. A rate is (kT/h) exp(−barrier/kT), with that prefactor assumed, for a guest that is already at the start. It ignores the hop back, and so is no rate of diffusion. Neighbours lie within 0.45 Å of the sum of the two covalent radii. Charges and volumes are Bader's, and are null where the program warned of unstable basins at or beside the guest, and for Be, whose charges proved erratic. Moments are Hirshfeld's, and in a host that is otherwise no magnet a small one on the cell alone may be an artefact. atoms_near lists those within 3.6 Å of the guest, by their x, y and z from it in Å. band is at the one k-point, and gives each image's distance of the guest from its start in Å, and its energy in eV. Of the other bands, an unfinished one was usually stopped as too high, so its top is no saddle, and one to no well ends under 0.05 eV below its top. band's_warnings are the program's own codes. estimated_change_at_a_relaxed_volume_eV comes from the pressures and the bulk modulus, and isn't included in any value.", "lab_check": "This missed its check. It rests on three loose measurements of Cu's activation energy, with a mark of 25% on average. The last probably includes the energy of solution, and our mean top over the element is 58% under it. We found no value that we could use for amorphous Ta–N, Ta–Si–N, Ti–Si–N, W–N or a carbide. In 32 scored cases in metallic glasses the same barrier was on average 53% off, and too low in all. So these single hops' barriers and rates shouldn't be taken for those of long-range diffusion. No solution energy was checked.", "known_errors": "Sites differ, so in nitrides and carbides a case's mean solution energy has a standard error of about 0.24 eV (34% of its typical size), and its mean barrier one of 0.23 eV (18%). In other hosts those are 0.16 eV (26%) and 0.18 eV (16%). A missed path leaves a barrier too high, and a missed site leaves a solution energy too high and usually its barrier too low. A settling of the glass that no run exposed counts as binding, and leaves a solution energy too low. The later rounds of the search lowered the first round's top by over 0.1 eV in 161 of 791 voids. In 5% of hops the motion across the top is chiefly the host's, so the barrier of the guest's own step may differ. In 15 cases, a search twice as hard from another seed moved 90 solution energies by a mean of 0.24 eV (31% of their mean size): 22 down and 14 up by over 0.1 eV, and at worst by 2.0. It moved 88 barriers by a mean of 0.29 eV (22% of their mean size): 22 down and 24 up by over 0.1 eV, and at worst by 2.5. It moved those 15 cases' mean barriers by a mean of 0.16 eV (12% of their mean size). Going from the one k-point to the mesh moved 1309 barriers of voids and vacancies by a mean of 0.05 eV (5% of their mean size), and a 3×3×3 mesh then moved 16 voids' barriers by a mean of 0.02 eV (1% of their mean size). VASP's r²SCAN, on the same structures, differed from 23 barriers by a mean of 0.005 eV (0.5% of their mean size). The test of a top's order left 13 voids' barriers unchanged, 12 of them in metallic glasses. Three more, in trial cells of nitrides, gave no comparison, as the repeat found a lower start. No larger cell was tried.", "the_host": {"cells": "3 periodic cells with no surface, chosen from four or five for a low energy and no strong Bragg peak, though so small a cell can be partly ordered or demixed. Learned potentials quenched them from the melt (NEP89, under 1 GPa, at about 100 and 600 K/ps; PET-MAD-S 1.6 at about 300 K/ps), with springs to keep hot anions from pairing. The learned PET-MAD-S 1.6 annealed each briefly and kept whichever of 410 or more local disturbances, swaps of unlike atoms among them, lowered it, and r²SCAN relaxed it to about zero stress. Such a glass can still settle further, and a deposited film can be more porous, less pure or crystalline.", "atoms_in_a_cell": {"N": 36, "O": 20, "Ta": 56}, "in_r²SCAN_without_spin": {"density_g_cm3": 13.16, "one_cell's_rough_bulk_modulus_GPa": 230, "states_at_the_Fermi_level_per_eV_and_atom": 0.28, "mean_Bader_charges_e": {"N": -1.71, "O": -1.29, "Ta": 1.56}}}, "voids_that_led_to_another's_place": 1, "over_the_voids": {"solution_energy_eV": {"count": 5, "mean": {"PBEsol": 0.11, "RPBE": 0.77}, "r²SCAN's_range": [0.21], "r²SCAN's_standard_error": 0.1, "methods'_agreement_beyond_0.05_eV": {"on_each_member's_sign": {"agree": 3, "disagree": 2}, "on_each_pair's_order": {"agree": 4, "disagree": 2, "too_close_to_tell": 4}}}, "barrier_eV": {"count": 5, "mean": {"r²SCAN": 0.93, "PBEsol": 0.96, "RPBE": 0.83}, "r²SCAN's_standard_error": 0.14, "methods'_agreement_beyond_0.05_eV": {"on_each_member's_sign": {"agree": 5, "disagree": 0}, "on_each_pair's_order": {"agree": 4, "disagree": 5, "too_close_to_tell": 1}}}, "top_over_the_element_eV": {"count": 5, "mean": {"r²SCAN": 1.36, "PBEsol": 1.07, "RPBE": 1.61}, "r²SCAN's_range": [0.94], "r²SCAN's_standard_error": 0.24, "methods'_agreement_beyond_0.05_eV": {"on_each_member's_sign": {"agree": 5, "disagree": 0}, "on_each_pair's_order": {"agree": 4, "disagree": 2, "too_close_to_tell": 4}}}}, "voids": [{"cell": 1, "solution_energy_eV": {"r²SCAN": 0.54, "PBEsol": 0.31, "RPBE": 0.73}, "barrier_eV": {"r²SCAN": 0.96, "PBEsol": 0.84, "RPBE": 0.62}, "top_over_the_element_eV": {"r²SCAN": 1.5, "PBEsol": 1.15, "RPBE": 1.35}, "end_over_start_eV": {"r²SCAN": 0.55, "PBEsol": 0.51, "RPBE": 0.47}, "log10_of_the_hop's_rate_per_s": {"100 °C": {"r²SCAN": -0.1, "PBEsol": 1.5, "RPBE": 4.5, "spread": 4.6}, "400 °C": {"r²SCAN": 6.0, "PBEsol": 6.8, "RPBE": 8.5, "spread": 2.5}}, "in_r²SCAN": {"start's_distance_from_the_void_Å": 0.7, "at_the_start": {"neighbours": {"N": {"count": 2, "shortest_Å": 2.07, "mean_Å": 2.14}, "O": {"count": 2, "shortest_Å": 2.06, "mean_Å": 2.13}, "Ta": {"count": 10, "shortest_Å": 2.69, "mean_Å": 3.08}}, "charge_e": 1.06, "volume_Å³": 14.5, "moment_μB": 0.0}, "host_atoms_displaced_over_1_Å_at_the_start": {}, "rise_in_the_cell's_pressure_on_insertion_GPa": 2.26, "estimated_change_at_a_relaxed_volume_eV": {"solution_energy": -0.1, "barrier": -0.24}, "at_the_top": {"neighbours": {"N": {"count": 3, "shortest_Å": 1.94, "mean_Å": 2.19}, "O": {"count": 1, "shortest_Å": 2.52, "mean_Å": 2.52}, "Ta": {"count": 9, "shortest_Å": 2.66, "mean_Å": 3.13}}, "charge_e": 1.29, "volume_Å³": 14.3, "moment_μB": 0.1, "cell's_moment_μB": 0.5}, "moving_most_across_the_top": "the guest", "at_the_end": {"neighbours": {"N": {"count": 4, "shortest_Å": 2.01, "mean_Å": 2.28}, "Ta": {"count": 9, "shortest_Å": 2.64, "mean_Å": 3.2}}, "charge_e": 1.15, "volume_Å³": 16.2, "moment_μB": 0.0}, "jump_Å": 2.42, "neighbours_left_behind": 6, "other_atoms_that_moved_over_1_Å": ["Ta 2.5", "N 1.3"], "band": [[0.0, 0.0], [0.2, 0.22], [0.4, 0.41], [0.5, 0.21], [0.6, 0.21], [0.7, 0.44], [0.8, 0.1], [1.2, 0.45], [1.8], [2.2, 0.68], [2.4, 0.43]], "other_bands'_tops_eV": ["2.43 (unfinished)", "4.62 (unfinished)", "4.79 (unfinished)"], "moved_with_spin": false, "rise_in_the_cell's_pressure_from_start_to_top_GPa": 2.0}}, {"cell": 1, "solution_energy_eV": {"r²SCAN": 0.21, "PBEsol": 0.15, "RPBE": 0.75}, "barrier_eV": {"r²SCAN": 0.87, "PBEsol": 0.57, "RPBE": 0.71}, "top_over_the_element_eV": {"r²SCAN": 1.09, "PBEsol": 0.72, "RPBE": 1.46}, "end_over_start_eV": {"r²SCAN": 0.56, "PBEsol": 0.24, "RPBE": 0.5}, "log10_of_the_hop's_rate_per_s": {"100 °C": {"r²SCAN": 1.1, "PBEsol": 5.2, "RPBE": 3.3, "spread": 4.1}, "400 °C": {"r²SCAN": 6.6, "PBEsol": 8.9, "RPBE": 7.8, "spread": 2.3}}, "in_r²SCAN": {"start's_distance_from_the_void_Å": 1.3, "at_the_start": {"neighbours": {"O": {"count": 4, "shortest_Å": 1.98, "mean_Å": 2.0}, "Ta": {"count": 10, "shortest_Å": 2.58, "mean_Å": 3.26}}, "charge_e": 1.54, "volume_Å³": 13.1, "moment_μB": 0.0, "atoms_near": "O -0.28 1.65 -1.05; O 0.66 -1.87 0.06; O 1.62 0.58 1.00; O -1.17 -0.96 -1.37; Ta -1.72 0.25 1.91; O 0.96 -0.63 -2.68; Ta -0.65 -2.30 1.86; Ta -2.37 1.82 -0.73; Ta 0.28 -2.42 -1.95; Ta -2.74 -1.57 -0.13; Ta 1.77 -0.69 2.69; N -0.29 -0.50 3.28; O 2.07 1.43 -2.27; Ta 3.38 0.12 0.34; Ta 0.24 1.52 -3.07; O 0.66 3.05 1.59"}, "host_atoms_displaced_over_1_Å_at_the_start": {}, "rise_in_the_cell's_pressure_on_insertion_GPa": 0.96, "estimated_change_at_a_relaxed_volume_eV": {"solution_energy": -0.02, "barrier": -0.03}, "at_the_top": {"neighbours": {"N": {"count": 1, "shortest_Å": 2.11, "mean_Å": 2.11}, "O": {"count": 5, "shortest_Å": 1.95, "mean_Å": 2.2}, "Ta": {"count": 7, "shortest_Å": 2.68, "mean_Å": 3.26}}, "charge_e": 2.0, "volume_Å³": 12.0, "moment_μB": 0.0, "atoms_near": "O 1.60 -0.65 -0.90; O 0.07 1.95 -0.29; N -0.56 -1.87 0.81; O 0.58 0.41 2.02; O -1.74 0.65 1.19; Ta 1.50 -2.16 0.53; Ta -2.44 -1.12 0.19; O -0.62 0.44 -2.60; O 2.60 1.72 0.30; Ta -1.46 2.86 0.81; Ta -0.97 0.22 3.17; O 0.10 -2.86 -1.77; Ta -0.28 2.50 -2.33; N -3.19 1.05 -0.88"}, "moving_most_across_the_top": "the guest", "at_the_end": {"neighbours": {"N": {"count": 1, "shortest_Å": 2.1, "mean_Å": 2.1}, "O": {"count": 5, "shortest_Å": 1.91, "mean_Å": 2.16}, "Ta": {"count": 6, "shortest_Å": 2.62, "mean_Å": 3.19}}, "charge_e": 2.13, "volume_Å³": 11.6, "moment_μB": 0.3, "cell's_moment_μB": 0.5, "moment's_size_in_each_method_μB": {"r²SCAN": 0.3, "PBEsol": 0.0, "RPBE": 0.0}}, "jump_Å": 2.93, "neighbours_left_behind": 10, "other_atoms_that_moved_over_1_Å": [], "band": [[0.0, 0.0], [0.1, 0.14], [0.2, 0.2], [0.3, 0.19], [0.7, 0.46], [1.4, 0.72], [1.8, 0.7], [2.4, 0.85], [2.9, 0.48], [2.9, 0.59], [2.9, 0.54]], "band's_warnings": ["neb_end_point"], "other_bands'_tops_eV": ["0.95", "1.78 (unfinished)", "1.89 (unfinished)"], "moved_with_spin": false, "rise_in_the_cell's_pressure_from_start_to_top_GPa": 0.66}}, {"cell": 2, "doubts": ["Some of these results are doubtful; see the notes after them."], "solution_energy_eV": {"PBEsol": -0.11, "RPBE": 0.68}, "barrier_eV": {"PBEsol": 0.87, "RPBE": 0.73}, "top_over_the_element_eV": {"RPBE": 1.41}, "end_over_start_eV": {"PBEsol": 0.56, "RPBE": 0.52}, "log10_of_the_hop's_rate_per_s": {"100 °C": {"r²SCAN": 2.7, "PBEsol": 1.1, "RPBE": 3.1, "spread": 2.0}, "400 °C": {"r²SCAN": 7.5, "PBEsol": 6.6, "RPBE": 7.7, "spread": 1.1}}, "host_settled_by_eV": {"r²SCAN": 1.64}, "in_r²SCAN": {"start's_distance_from_the_void_Å": 0.8, "at_the_start": {"neighbours": {"N": {"count": 1, "shortest_Å": 2.11, "mean_Å": 2.11}, "O": {"count": 4, "shortest_Å": 2.07, "mean_Å": 2.15}, "Ta": {"count": 6, "shortest_Å": 2.87, "mean_Å": 3.04}}, "charge_e": 1.66, "volume_Å³": 13.3, "moment_μB": 0.0, "atoms_near": "O 1.20 1.10 1.28; O -0.36 -1.43 1.50; O -0.52 1.26 -1.60; N 1.22 -1.30 -1.12; O -1.68 -1.33 -0.89; Ta 1.37 0.33 -2.50; Ta 1.32 -2.52 0.56; Ta -2.34 -1.20 1.23; Ta -2.46 0.65 -1.54; O -1.41 2.03 1.75; Ta 2.58 1.65 -0.29; O 1.38 3.21 -0.28; Ta 1.85 0.41 2.95; N 2.43 -1.29 2.24"}, "host_atoms_displaced_over_1_Å_at_the_start": {"N": 2, "O": 2}, "rise_in_the_cell's_pressure_on_insertion_GPa": 0.81, "estimated_change_at_a_relaxed_volume_eV": {"solution_energy": 0.03, "barrier": 0.01}, "at_the_top": {"neighbours": {"N": {"count": 2, "shortest_Å": 2.15, "mean_Å": 2.25}, "O": {"count": 4, "shortest_Å": 1.98, "mean_Å": 2.29}, "Ta": {"count": 7, "shortest_Å": 2.82, "mean_Å": 3.11}}, "charge_e": 1.69, "volume_Å³": 12.7, "moment_μB": 0.0}, "moving_most_across_the_top": "the guest", "at_the_end": {"neighbours": {"N": {"count": 2, "shortest_Å": 2.12, "mean_Å": 2.13}, "O": {"count": 4, "shortest_Å": 1.96, "mean_Å": 2.2}, "Ta": {"count": 8, "shortest_Å": 2.9, "mean_Å": 3.24}}, "charge_e": 1.96, "volume_Å³": 12.2, "moment_μB": 0.0}, "jump_Å": 2.36, "neighbours_left_behind": 6, "other_atoms_that_moved_over_1_Å": [], "band": [[0.0, 0.0], [0.3, 0.23], [0.5, 0.23], [0.9, 0.47], [1.3, 0.27], [1.5, 0.31], [2.1, 0.75], [2.4, 0.56]], "other_bands'_tops_eV": ["1.00", "2.15", "2.07 (unfinished)", "2.14 (unfinished)", "2.23 (unfinished)"], "moved_with_spin": false, "rise_in_the_cell's_pressure_from_start_to_top_GPa": 0.31}, "notes_on_the_results": {"doubts": ["The host settled by 1.6 eV around this guest, so its cell is no longer quite the one that other guests met."]}}, {"cell": 2, "barrier_eV": {"PBEsol": 1.67, "RPBE": 1.42}, "end_over_start_eV": {"PBEsol": 0.75, "RPBE": 0.85}, "log10_of_the_hop's_rate_per_s": {"100 °C": {"r²SCAN": -6.5, "PBEsol": -9.7, "RPBE": -6.3, "spread": 3.4}, "400 °C": {"r²SCAN": 2.4, "PBEsol": 0.6, "RPBE": 2.5, "spread": 1.9}}, "in_r²SCAN": {"start's_distance_from_the_void_Å": 4.0, "at_the_start": {"neighbours": {"N": {"count": 2, "shortest_Å": 1.98, "mean_Å": 2.02}, "O": {"count": 2, "shortest_Å": 2.15, "mean_Å": 2.28}, "Ta": {"count": 8, "shortest_Å": 2.78, "mean_Å": 3.16}}, "charge_e": 1.41, "volume_Å³": 15.3, "moment_μB": 0.0}, "host_atoms_displaced_over_1_Å_at_the_start": {"Ta": 2}, "rise_in_the_cell's_pressure_on_insertion_GPa": 0.71, "estimated_change_at_a_relaxed_volume_eV": {"solution_energy": -0.01, "barrier": -0.06}, "at_the_top": {"neighbours": {"N": {"count": 2, "shortest_Å": 2.02, "mean_Å": 2.4}, "O": {"count": 3, "shortest_Å": 1.9, "mean_Å": 2.04}, "Ta": {"count": 7, "shortest_Å": 2.91, "mean_Å": 3.42}}, "charge_e": 1.97, "volume_Å³": 14.7, "moment_μB": 0.0, "atoms_near": "O -0.70 -1.69 0.53; N 1.41 1.45 -0.01; O -1.00 0.72 -1.63; O 1.49 -0.81 1.37; N -1.64 2.01 0.97; Ta 0.19 -0.54 -2.85; Ta 2.98 0.57 0.96; Ta -1.22 2.79 -0.94; N 1.89 0.43 -2.76; O 1.91 -2.60 -1.15; Ta -0.82 1.92 2.87; O 0.44 2.88 -2.10; Ta -0.48 -2.94 2.01"}, "moving_most_across_the_top": "the guest", "at_the_end": {"neighbours": {"N": {"count": 2, "shortest_Å": 2.19, "mean_Å": 2.23}, "O": {"count": 4, "shortest_Å": 2.08, "mean_Å": 2.19}, "Ta": {"count": 7, "shortest_Å": 2.71, "mean_Å": 3.1}}, "charge_e": 1.79, "volume_Å³": 13.0, "moment_μB": 0.3, "cell's_moment_μB": 0.4, "moment's_size_in_each_method_μB": {"r²SCAN": 0.3, "PBEsol": 0.0, "RPBE": 0.0}}, "jump_Å": 2.79, "neighbours_left_behind": 7, "other_atoms_that_moved_over_1_Å": ["Ta 1.3", "Ta 1.2", "Ta 1.0"], "band": [[0.0, 0.0], [0.4, 0.68], [1.2, 0.49], [1.2, 0.55], [1.1, 1.02], [1.2, 1.03], [1.8, 1.45], [2.6, 1.16], [2.8, 1.07], [2.8, 0.96], [2.8, 0.67], [2.8, 0.59], [2.8, 0.69]], "band's_warnings": ["neb_end_point"], "other_bands'_tops_eV": ["2.07", "2.08 (unfinished)", "2.41 (unfinished)", "2.47 (unfinished)", "2.59 (unfinished)"], "moved_with_spin": false, "rise_in_the_cell's_pressure_from_start_to_top_GPa": 1.11}}, {"cell": 3, "solution_energy_eV": {"r²SCAN": 0.31, "PBEsol": -0.11, "RPBE": 0.64}, "barrier_eV": {"PBEsol": 0.86, "RPBE": 0.68}, "top_over_the_element_eV": {"r²SCAN": 0.94, "RPBE": 1.33}, "end_over_start_eV": {"r²SCAN": 0.22, "PBEsol": 0.48, "RPBE": 0.31}, "log10_of_the_hop's_rate_per_s": {"100 °C": {"r²SCAN": 4.3, "PBEsol": 1.2, "RPBE": 3.7, "spread": 3.1}, "400 °C": {"r²SCAN": 8.4, "PBEsol": 6.7, "RPBE": 8.0, "spread": 1.7}}, "in_r²SCAN": {"start's_distance_from_the_void_Å": 3.0, "at_the_start": {"neighbours": {"N": {"count": 3, "shortest_Å": 2.04, "mean_Å": 2.16}, "O": {"count": 2, "shortest_Å": 2.13, "mean_Å": 2.15}, "Ta": {"count": 8, "shortest_Å": 2.82, "mean_Å": 3.22}}, "charge_e": 1.72, "volume_Å³": 13.6, "moment_μB": 0.0}, "host_atoms_displaced_over_1_Å_at_the_start": {}, "rise_in_the_cell's_pressure_on_insertion_GPa": 0.74, "estimated_change_at_a_relaxed_volume_eV": {"solution_energy": -0.01, "barrier": -0.01}, "at_the_top": {"neighbours": {"N": {"count": 3, "shortest_Å": 1.93, "mean_Å": 2.13}, "O": {"count": 2, "shortest_Å": 2.13, "mean_Å": 2.15}, "Ta": {"count": 9, "shortest_Å": 2.93, "mean_Å": 3.32}}, "charge_e": 1.86, "volume_Å³": 13.2, "moment_μB": 0.0, "atoms_near": "N -0.66 1.79 0.29; O 2.02 -0.17 -0.64; N -1.28 -0.09 -1.73; O 1.29 -0.44 1.67; N -1.60 -1.14 1.18; Ta -0.02 1.20 -2.67; Ta -2.59 -1.21 -0.69; Ta -0.34 -0.81 2.84; Ta 0.94 3.13 0.44; Ta -1.71 2.08 1.99; Ta 3.20 -0.06 1.02; O 2.73 1.98 0.47; O 1.03 -3.24 0.28; O -1.52 -2.98 -0.76; Ta -0.93 -3.18 1.21; N -0.26 1.42 3.24"}, "moving_most_across_the_top": "Ta, 2.9 Å from the guest", "at_the_end": {"neighbours": {"N": {"count": 3, "shortest_Å": 2.08, "mean_Å": 2.36}, "O": {"count": 2, "shortest_Å": 2.22, "mean_Å": 2.25}, "Ta": {"count": 9, "shortest_Å": 2.57, "mean_Å": 3.09}}, "charge_e": 1.22, "volume_Å³": 13.9, "moment_μB": 0.0}, "jump_Å": 2.58, "neighbours_left_behind": 8, "other_atoms_that_moved_over_1_Å": ["Ta 2.2"], "band": [[0.0, 0.0], [0.0, 0.19], [0.1, 0.55], [0.2, 0.67], [0.4, 0.61], [0.3, 0.18], [1.1, 0.61], [1.9, 0.42], [2.5, 0.13], [2.6, 0.28]], "band's_warnings": ["neb_end_point"], "other_bands'_tops_eV": ["1.49 (unfinished)", "1.73 (unfinished)", "1.85 (unfinished)"], "moved_with_spin": false, "rise_in_the_cell's_pressure_from_start_to_top_GPa": 0.24}}], "run_times": ["a search for paths on the learned potential PET-MAD-S 1.6 (113 atoms): 2,435 s on 16 vCPUs (AMD EPYC).", "r²SCAN relaxations and elastic bands in our DFT code, for a guest in a void, 15 runs (113 atoms): 52 to 207 s each on one H100.", "searches for saddles and their ends with a learned potential, and not DFT, 8 runs (113 atoms): 91 to 144 s each on one shared H100.", "searches for lower electronic states, and single points in r²SCAN, PBEsol and RPBE, in our DFT code, 8 runs (112 to 113 atoms): 45 to 204 s each on one H100.", "a search for paths on the learned potential PET-MAD-S 1.6 (113 atoms): 1,966 s on 4 vCPUs (Intel Xeon).", "r²SCAN relaxation of an element's crystal in our DFT code (1 atoms): 16 s on 8 vCPUs (AMD EPYC).", "PBEsol relaxation of an element's crystal in our DFT code (1 atoms): 41 s on 8 vCPUs (Intel Xeon).", "RPBE relaxation of an element's crystal in our DFT code (1 atoms): 32 s on 8 vCPUs (Intel Xeon).", "searches for lower electronic states, and single points in r²SCAN, PBEsol and RPBE, in our DFT code, 2 runs (112 atoms): 53 to 59 s each on one H200."]}